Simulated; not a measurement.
{"formula": "K3Nb3O6(BO3)2", "space_group": "P31m", "property": "lattice thermal conductivity", "of": {"temperature_K": 600}, "method": {"name": "the phonons' Boltzmann equation by relaxation times, with three-phonon and isotope scattering, and wave-like tunnelling between branches, on forces from r²SCAN", "program": "The DFT code and phono3py 4.13, with our own scripts for the force constants", "known_error": "In our tests near 300 K, some in PBEsol, crystals that were too anharmonic for this method or had imaginary modes came out at 0.3 to 4 times the measured value."}, "notes": ["The crystal is taken as perfectly ordered, and any mixing of its elements on one kind of site, as in a solid solution, would usually lower the conductivity, and greatly if their masses differ widely.", "An element's sites are numbered in the order in which the structure lists them.", "The remaining notes are on the crystal's structure and ground state.", "The gap in r²SCAN is typically 20 to 30% too narrow, by our tests."], "caution": "Some of these results are doubtful; see the notes after them.", "values": {"conductivity_W_per_m_K": null}, "structure": {"cell": {"a": 8.802, "c": 3.954}, "sites": [["K", "3c", 0.4039, 0, 0], ["Nb", "3c", 0.7538, 0, 0.4809], ["B", "2b", "1/3", "2/3", 0.5172], ["O", "3c", 0.1796, 0, 0.5126], ["O", "3c", 0.7379, 0, 0.0157], ["O", "6d", 0.1879, 0.6847, 0.5177]], "relaxed_in": "r²SCAN", "starting_structure": "a calculated one from the Materials Project"}, "ground_state": {"method": "r²SCAN", "program": "dft", "energy_above_hull_meV_per_atom": 0, "magnetic_order": "none"}, "notes_on_the_results": {"notes": ["The conductivity isn't settled, since the fitted force constants give imaginary phonons, among them one of 8i cm⁻¹ at L (in the Brillouin zone of P31m), with 91% of its kinetic energy on O (42% on O3 and 37% on O2), which may be the fit's error or a real instability.", "With the imaginary modes simply left out, phono3py gives 1.3 W/(m K) at 600 K, as a mean over directions, with principal values from 1.1 to 1.8. That is by relaxation times and tunnelling, and without four-phonon scattering. It may be far off, and counts as no value. In our test in DFT, five real crystals with modes of up to 110i cm⁻¹ came out at 0.3 to 1.9 times their measured conductivities.", "In its harmonic spectrum, by frozen waves, a mode at Γ or on the zone's boundary is too soft, beside the calculation's noise, to be sure of its frequency or that it's real."]}, "run_times": {"this_property": ["Drawing of randomly displaced supercells: 3 s on 4 vCPUs (Intel Xeon).", "r²SCAN single point, 12 runs: from 11 s to 22 s (both of those: 60 atoms, 4 k-points) on 4 vCPUs (AMD EPYC), summing to 3.2 min.", "r²SCAN single point, 62 runs: from 7 s (100 atoms, 2 k-points) to 21 s (100 atoms, 2×2×2 k-mesh) on 16 vCPUs (AMD EPYC), summing to 11 min.", "r²SCAN DFPT permittivity and Born charges with their ground state (20 atoms, 63 k-points, further k-points of its own for the field's response): 18 s on 16 vCPUs (AMD EPYC).", "phono3py, harmonic phonons, after a fit of force constants to given forces (20 atoms, 325 q-points): 82 s on 16 vCPUs (AMD EPYC).", "phono3py, phonon Boltzmann transport by relaxation times with three-phonon scattering, after a fit of force constants to given forces (20 atoms, 325 q-points): 2.5 min on 16 vCPUs (AMD EPYC).", "Together these used 4.3 vCPU-hours."]}}